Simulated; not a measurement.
{"material": "3 layers of MoS₂, stacked as AbA BcB CaC", "series": ["3 layers of MoS₂: the stacking changes", "MoS₂ in rhombohedral (ABC) stacking: the number of layers changes"], "method": "Plane-wave PAW DFT in VASP, with static nuclei and a dipole correction, for a free-standing stack. It's relaxed in r²SCAN+rVV10 at 380 eV and 12×12 k-points, and again in each of rev-vdW-DF2, optB86b-vdW and LDA, on that method's own lattice. The lattice is the lone layer's. HSE06-D3(BJ) gives single points on the r²SCAN+rVV10 structures, at 350 eV and 9×9 k-points. Levels are generalised Kohn–Sham ones, on the mesh and the lines of symmetry, or for HSE06 on its mesh and at the main method's edges and valleys. Spin–orbit coupling is left out unless it's named, and starts with spin were tried in r²SCAN+rVV10. Each layer's type of structure is assumed, and it may never have been made in that form. The stacking is chosen, and keeps its threefold symmetry. It needn't be the lowest. The FFT grids are set by hand, so that compared runs share them, and VASP warns wherever one is under its accurate size.", "definitions": "A stacking's letters are its planes' sites from the bottom, with capitals for the anions and a space between layers. Two layers are parallel if the sites run the same way from the first plane of each to its second. The binding energy is against the layers alone on the same lattice, per area of one interface, and a spacing is between the facing planes of atoms. The potential's step is the electrostatic potential in the vacuum above less that below, and so is positive where the dipole points up. An electron's vacuum level is that much higher below than above. The polarisation is the dipole per area, which is ε₀ times the step. The moved electrons are those that cross the middle of a gap as the layers are put together.", "known_errors": ["Against measurements, r²SCAN+rVV10's mean absolute error, as a share of their mean, is 16% for the steps of BN's and four dichalcogenides' parallel stacks of 2 to 6 layers (chiefly Wang et al., arXiv:2108.07659, and Cao et al., arXiv:2407.20303; 14 values, mostly too low; 18% in changes between like cases, with 13 of 16 the right way; mark met); 0.3% for hexagonal layers' lattice constants, against their bulk crystals' (11 values, mostly too high; 2.2% in changes between like cases, with 53 of 53 the right way; mark met); 1.6% for the distances between layers' middles, against their bulk crystals' (13 values, mostly too high; 3.4% in changes between like cases, with 67 of 67 the right way; mark met). The marks are our own, and were set beforehand.", "r²SCAN+rVV10's steps are 10% off measured ones in bilayers and 20% in thicker stacks, for BN and dichalcogenides. It puts MoS₂'s above those of WS₂, MoSe₂ and WSe₂, where the one study of all four puts it lowest.", "The LDA has no long-range dispersion. Its binding energies in an early sample of bilayers differ from r²SCAN+rVV10's by 34% (144 cases, mostly below, and 50% at worst).", "Band edges and gaps weren't checked against measurements. These methods' gaps, HSE06's included, are usually under a free layer's quasiparticle gap."], "layers": [{"layer": "MoS₂", "structure": "trigonal prismatic (H)", "r²SCAN+rVV10": {"own_lattice_constant_A": 3.171, "strain_percent": 0.0, "size_of_its_own_step_V": 0.0}}], "each_layer_against_the_one_below": ["parallel", "parallel"], "lattice_constant_A": {"r²SCAN+rVV10": 3.171, "rev-vdW-DF2": 3.163, "optB86b-vdW": 3.161, "LDA": 3.12}, "binding_energy_meV_per_A2": {"r²SCAN+rVV10": 21.9, "LDA": 12.69}, "spacings_from_the_bottom_A": {"r²SCAN+rVV10": [3.103, 3.103], "rev-vdW-DF2": [3.017, 3.017], "optB86b-vdW": [3.039, 3.039], "LDA": [2.89, 2.891]}, "potential's_step_mV": {"r²SCAN+rVV10": -110.2, "rev-vdW-DF2": -126.3, "optB86b-vdW": -118.2, "LDA": -168.0, "HSE06-D3(BJ)": -101.0}, "methods_agree_on_its_sign": "yes", "polarisation_pC_per_m": {"r²SCAN+rVV10": -0.976, "rev-vdW-DF2": -1.118, "optB86b-vdW": -1.047, "LDA": -1.488, "HSE06-D3(BJ)": -0.894}, "rise_of_the_mean_potential_at_the_atoms_from_each_layer_to_the_next_mV": {"r²SCAN+rVV10": [-46.9, -61.9], "rev-vdW-DF2": [-53.1, -71.3], "rev-vdW-DF2 with spin–orbit coupling": [-53.0, -71.2], "optB86b-vdW": [-50.2, -66.2], "LDA": [-68.6, -96.6], "HSE06": [-43.5, -56.4]}, "electrons_moved_up_across_each_gap_1e12_per_cm2": {"r²SCAN+rVV10": [1.67, 1.78]}, "gap_eV": {"r²SCAN+rVV10": 1.145, "rev-vdW-DF2": 1.063, "rev-vdW-DF2 with spin–orbit coupling": 1.034, "optB86b-vdW": 1.098, "LDA": 0.936, "HSE06": 1.557}, "valence_and_conduction_edges_against_the_vacuum_above_eV": {"r²SCAN+rVV10": [-5.638, -4.493], "rev-vdW-DF2": [-5.646, -4.583], "rev-vdW-DF2 with spin–orbit coupling": [-5.643, -4.609], "optB86b-vdW": [-5.618, -4.52], "LDA": [-5.554, -4.618], "HSE06": [-5.875, -4.317]}, "their_places": {"r²SCAN+rVV10": ["Γ, with 16%, 57% and 27% on the layers from the bottom", "K, with 100%, 0% and 0% on the layers from the bottom"], "rev-vdW-DF2 with spin–orbit coupling": ["Γ, with 15%, 58% and 28% on the layers from the bottom", "0.53 of the way from Γ to K, with 42%, 44% and 14% on the layers from the bottom"], "HSE06": ["Γ, with 16%, 57% and 26% on the layers from the bottom", "K, with 100%, 0% and 0% on the layers from the bottom"]}, "r²SCAN+rVV10_structure": {"cell_A": [[2.7463, -1.5856, 0.0], [2.7463, 1.5856, 0.0], [0.0, 0.0, 30.0]], "fractional_positions": {"S": "0.0000 0.0000 0.2407; 0.0000 0.0000 0.3446; 0.3333 0.3333 0.4481; 0.3333 0.3333 0.5519; 0.6667 0.6667 0.6554; 0.6667 0.6667 0.7593", "Mo": "0.3333 0.3333 0.2927; 0.6667 0.6667 0.5000; 0.0000 0.0000 0.7073"}}, "run_times": ["r²SCAN+rVV10 relaxation in VASP, 3 runs (3 atoms): 57 to 117 s each on 8 vCPUs (AMD EPYC, Intel Xeon).", "r²SCAN+rVV10 relaxation in VASP (9 atoms): 303 s on 16 vCPUs (AMD EPYC).", "r²SCAN+rVV10 single point and bands in VASP (9 atoms): 271 s on 16 vCPUs (AMD EPYC).", "rev-vdW-DF2 relaxation in VASP, 3 runs (3 to 9 atoms): 40 to 338 s each on 8 vCPUs (AMD EPYC).", "rev-vdW-DF2 single point and bands in VASP (9 atoms): 107 s on 16 vCPUs (AMD EPYC).", "rev-vdW-DF2 single point and bands with spin–orbit coupling in VASP (9 atoms): 264 s on 32 vCPUs (AMD EPYC).", "optB86b-vdW relaxation in VASP, 3 runs (3 to 9 atoms): 47 to 347 s each on 8 vCPUs (AMD EPYC).", "optB86b-vdW single point and bands in VASP (9 atoms): 119 s on 16 vCPUs (Intel Xeon).", "LDA relaxation in VASP, 3 runs (3 to 9 atoms): 29 to 318 s each on 8 vCPUs (AMD EPYC).", "LDA single point and bands in VASP (9 atoms): 105 s on 16 vCPUs (AMD EPYC).", "r²SCAN+rVV10 single points with spin in VASP (9 atoms): 448 s on 16 vCPUs (Intel Xeon).", "r²SCAN+rVV10 single points of the layers, together and alone, in VASP (9 atoms): 322 s on 16 vCPUs (AMD EPYC).", "HSE06-D3(BJ) single point in VASP (9 atoms): 2,294 s on 32 vCPUs (AMD EPYC)."]}